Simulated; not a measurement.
{"property": "core-level binding energies and their shifts (XPS)", "surface": "bare Ru(0001)", "species": "Co(CO)3(NO) (tricarbonyl(nitrosyl)cobalt), adsorbed whole. Its Co is bonded to 2 Ru of the surface; 1 of its C is bonded to 2 Ru of the surface; its N is bonded to 2 Ru of the surface; 1 of its C is bonded to 3 Ru of the surface; 3 of its O are each bonded to 1 Ru of the surface.", "structure_from": "r²SCAN+rVV10 in our DFT code relaxed it, after a search with a learned potential. It's the lowest structure found in which the adsorbate stays whole, and its reactions, which may lead lower, weren't searched for. In that functional it lies at -4.17 eV from the clean slab and the free adsorbate.", "series": ["Core levels after adsorption of compounds of Co on bare Ru(0001), changing the ligands", "Core levels after adsorption of Co(CO)3(NO) on the close-packed faces of bare metals, changing the metal", "Core levels after adsorption of Co(CO)3(NO) on the metals, nitrides and oxides that meet in selective deposition, changing the surface", "Core levels after adsorption of Co(CO)3(NO) on Ru(0001), changing how the surface is ended"], "slab": "The slab was cut from the bulk crystal, with 4 atomic layers. The lowest 2 are held at the bulk's places. Here its cell has 64 Ru, Co, 3 C, 4 O and N in all, on 1.01 nm², which makes 0.99 of the added species per nm².", "definition": "A binding energy is the energy that takes one electron out of that atom's core shell, with the other electrons relaxed and the nuclei held, as in the main line of an X-ray photoelectron spectrum (XPS). It counts from the Fermi level. For a shift from a gas, the clean face's work function is added. A shift is this line less the other, so that a positive one is a higher binding energy. Its initial-state part is the change in the depth of the shell's Kohn–Sham level without a hole, and its final-state part is the rest, which is negative where the hole is better screened. Satellites, multiplets and vibrations are left out.", "method": "Plane-wave PAW DFT in VASP 6.6.1, in r²SCAN, RPBE and PBEsol, all on that one structure, with a cutoff of 450 eV, real-space projectors, Gaussian smearing of 0.15 eV, a shifted 3×3 mesh, and the Coulomb kernel cut off across the vacuum. The PAW files are Ru, Co, C, O and N_GW. Each energy is the difference of two self-consistent total energies, with and without the hole (ΔSCF). The hole is spherical and has no spin, and the rest of the core is frozen. The runs have no spin. The electron goes to the Fermi level. Our own classical correction, for a charge and its mirror image with the calculated dipole, takes out the repulsion of the hole's periodic images. Charges are Bader's, from critic2, and count the hole's own. They're only a rough guide to a shift, since a hole makes its atom's basin swell, and the border between two atoms of one element moves easily. So a species' gain of Bader electrons overstates what the hole draws from the slab, most of all where its atom is bonded to the surface. A bond here is a distance within about 0.4 Å of the sum of two covalent radii.", "scale": "The calculation gives only differences, so each functional is made to match one measured line of each element, which no shift depends on: Co 2p3/2 at 778.06 eV from the Fermi level in CoTe₂ (as given by Shelke et al., 2025); O 1s at 539.9 eV in H2O gas (as given by Ozaki et al., 2016); N 1s at 405.52 eV in NH3 gas (as given by Jana and Herbert, 2023); C 1s at 290.84 eV in CH4 gas (as given by Wang and Chong, 2025); Ru 3d5/2 at 280 eV from the Fermi level in ruthenium (as given by the X-Ray Data Booklet).", "known_errors": "Our lab check was on faces of metals, clean and with atoms or small molecules. r²SCAN missed 19 measured shifts of the substrate's own top atoms by 0.07 eV on average, or 20% of their mean size (RPBE by 0.06 eV and PBEsol by 0.06 eV), and by 0.1 at most, and had the right sign in 15 of the 15 of 0.2 eV or more. It missed 34 binding energies by 0.20 eV on average, or 0.05% (RPBE by 0.26 eV and PBEsol by 0.27 eV), and by 0.7 at most. In a change of those from one species or surface to another it missed by 0.29 eV, or 23% of the changes' mean size. That met our own marks. It had no case like this one, with such a species on this sort of substrate, so these values' errors may be larger. A transition metal's own line in a compound is less sure: r²SCAN missed 6 measured shifts of Ti, Cr, Fe and Co between gases by 0.45 eV on average, or 18% (HSE06 by 0.30 eV). The scale of Co is set in a metallic crystal, and carries over to other materials less well. On such scales r²SCAN's binding energies of gases were off from measurements by -0.1 to +0.1 eV for Sn, -1.2 to -0.3 eV for Ti, -1.1 to -0.3 eV for Cr, +0.3 to +0.4 eV for Fe and +0.2 to +0.9 eV for Co (at most 0.3%), and no other element was tested. A distance between such a line and another element's has that error too, and shifts between like compounds should be surer. On the molecules by which we chose the PAW files, r²SCAN's shifts differed on average from those of all-electron PySCF, whose whole core relaxes, by 0.04 eV for Co (5%; 2 molecules; 0.17 eV in the final-state part alone), 0.03 eV for O (2%; 8 molecules; 0.05 eV in the final-state part alone), 0.04 eV for N (1%; 8 molecules; 0.02 eV in the final-state part alone), 0.05 eV for C (1%; 10 molecules; 0.03 eV in the final-state part alone) and 0.34 eV for Ru (5%; 3 molecules; 0.07 eV in the final-state part alone). In tests on Al, Cu or Ru, a line moved by 0.02 eV on average and 0.07 at most with the holes twice as far apart, at the same coverage (6 holes, in PBEsol); by 0.01 eV on average and 0.02 at most with a finer k-mesh (6 holes, in PBEsol); by 0.04 eV on average and 0.14 at most with a cutoff of 600 eV and exact projectors (6 holes, in r²SCAN). At the top of a tall species the holes' distance moved one by 0.11 eV. No thicker slab of a metal was tested. No shift of a surface species from a free molecule was checked against measurements, and such a one also has the error of the face's vacuum level. The lines are for this coverage, and include the field of the species in the other cells. In three PBEsol tests outside metals, a quarter of the coverage moved a line by 0.14 to 0.37 eV, or 14 to 27% of the species' change to the vacuum level. A line also depends on its structure: bonds 0.02 Å shorter moved one molecule's Hf 4f by 0.22 eV.", "doubts_on_the_structure": ["It counts as whole, but has 1 Co–N bond stretched by over 18%, and so has gone part of the way to a reaction."], "not_calculated": "The lines of 2 further sorts of atom in or beside the species.", "substrate": {"about": "Its own lines are of a hole in a supercell of 96 atoms of the bulk crystal, at the slab's calculated lattice. The scales' crystals have lattices of their own, so even a pure metal's line can differ a little from the one that sets its scale.", "binding_energy_eV": {"Ru 3d5/2": {"r²SCAN": 279.99, "RPBE": 280.0, "PBEsol": 279.99}}, "clean_face's_work_function_eV": {"r²SCAN": 5.05, "RPBE": 4.87, "PBEsol": 5.17}, "work_function_with_the_species_in_r²SCAN_eV": 5.5}, "lines": [{"line": "Co 2p3/2", "atom": "Co1", "which_is": "Co in Co(CO)3(NO), bonded to 3 C and N, and to 2 Ru of the surface", "atoms_like_it_with_itself": 1, "bond_lengths_ang": {"C": [1.75, 1.84, 1.87], "N": [1.96], "surface Ru": [2.47, 2.58]}, "height_over_the_clean_face's_outermost_heavy_atom_ang": 2.1, "binding_energy_eV": {"r²SCAN": 779.16, "RPBE": 779.21, "PBEsol": 779.22}, "shifts": [{"from": "free Co(CO)3(NO)'s Co bonded to N and 3 C", "eV": {"r²SCAN": -3.55, "RPBE": -3.5, "PBEsol": -3.29}, "initial-state_part_in_r²SCAN_eV": -0.72, "final-state_part_in_r²SCAN_eV": -2.83}], "in_r²SCAN": {"bader_charge_without_and_with_the_hole_e": [0.59, 0.43], "species'_gain_of_bader_electrons_with_the_hole": 0.95, "correction_for_the_hole's_images_already_included_eV": 0.0}}, {"line": "O 1s", "atom": "O2", "which_is": "O in Co(CO)3(NO), bonded to N, and to Ru of the surface", "atoms_like_it_with_itself": 1, "bond_lengths_ang": {"N": [1.32], "surface Ru": [2.1]}, "height_over_the_clean_face's_outermost_heavy_atom_ang": 2.0, "binding_energy_eV": {"r²SCAN": 530.56, "RPBE": 530.65, "PBEsol": 530.81}, "shifts": [{"from": "free Co(CO)3(NO)'s O bonded to N", "eV": {"r²SCAN": -4.65, "RPBE": -4.61, "PBEsol": -4.41}, "initial-state_part_in_r²SCAN_eV": -1.59, "final-state_part_in_r²SCAN_eV": -3.06}], "in_r²SCAN": {"bader_charge_without_and_with_the_hole_e": [-0.56, -0.45], "species'_gain_of_bader_electrons_with_the_hole": 0.86, "correction_for_the_hole's_images_already_included_eV": 0.0}}, {"line": "N 1s", "atom": "N3", "which_is": "N in Co(CO)3(NO), bonded to O and Co, and to 2 Ru of the surface", "atoms_like_it_with_itself": 1, "bond_lengths_ang": {"O": [1.32], "Co": [1.96], "surface Ru": [2.03, 2.03]}, "height_over_the_clean_face's_outermost_heavy_atom_ang": 1.5, "binding_energy_eV": {"r²SCAN": 398.87, "RPBE": 398.95, "PBEsol": 399.19}, "shifts": [{"from": "free Co(CO)3(NO)'s N bonded to O and Co", "eV": {"r²SCAN": -4.6, "RPBE": -4.42, "PBEsol": -4.21}, "initial-state_part_in_r²SCAN_eV": -1.38, "final-state_part_in_r²SCAN_eV": -3.22}], "in_r²SCAN": {"bader_charge_without_and_with_the_hole_e": [-0.34, -0.56], "species'_gain_of_bader_electrons_with_the_hole": 1.01, "correction_for_the_hole's_images_already_included_eV": 0.0}}, {"line": "C 1s", "atom": "C4", "which_is": "C in Co(CO)3(NO), bonded to O and Co, and to 3 Ru of the surface", "atoms_like_it_with_itself": 1, "bond_lengths_ang": {"O": [1.22], "Co": [1.84], "surface Ru": [2.1, 2.3, 2.47]}, "height_over_the_clean_face's_outermost_heavy_atom_ang": 1.7, "binding_energy_eV": {"r²SCAN": 285.45, "RPBE": 285.43, "PBEsol": 285.64}, "shifts": [{"from": "free Co(CO)3(NO)'s C bonded to O and Co", "eV": {"r²SCAN": -3.38, "RPBE": -3.22, "PBEsol": -3.04}, "initial-state_part_in_r²SCAN_eV": 0.11, "final-state_part_in_r²SCAN_eV": -3.49}], "in_r²SCAN": {"bader_charge_without_and_with_the_hole_e": [0.57, -0.14], "species'_gain_of_bader_electrons_with_the_hole": 1.06, "correction_for_the_hole's_images_already_included_eV": 0.0}}, {"line": "O 1s", "atom": "O5", "which_is": "O in Co(CO)3(NO), bonded to C, and to Ru of the surface", "atoms_like_it_with_itself": 2, "bond_lengths_ang": {"C": [1.22], "surface Ru": [2.24]}, "height_over_the_clean_face's_outermost_heavy_atom_ang": 2.2, "binding_energy_eV": {"r²SCAN": 531.02, "RPBE": 531.03, "PBEsol": 531.16}, "shifts": [{"from": "free Co(CO)3(NO)'s O bonded to C", "eV": {"r²SCAN": -4.02, "RPBE": -3.96, "PBEsol": -3.75}, "initial-state_part_in_r²SCAN_eV": -0.67, "final-state_part_in_r²SCAN_eV": -3.35}], "in_r²SCAN": {"bader_charge_without_and_with_the_hole_e": [-1.13, -0.76], "species'_gain_of_bader_electrons_with_the_hole": 0.86, "correction_for_the_hole's_images_already_included_eV": 0.0}}, {"line": "C 1s", "atom": "C6", "which_is": "C in Co(CO)3(NO), bonded to O and Co, and to 2 Ru of the surface", "atoms_like_it_with_itself": 1, "bond_lengths_ang": {"O": [1.21], "Co": [1.87], "surface Ru": [2.04, 2.43]}, "height_over_the_clean_face's_outermost_heavy_atom_ang": 1.8, "binding_energy_eV": {"r²SCAN": 285.4, "RPBE": 285.37, "PBEsol": 285.58}, "shifts": [{"from": "free Co(CO)3(NO)'s C bonded to O and Co", "eV": {"r²SCAN": -3.42, "RPBE": -3.28, "PBEsol": -3.1}, "initial-state_part_in_r²SCAN_eV": 0.06, "final-state_part_in_r²SCAN_eV": -3.48}], "in_r²SCAN": {"bader_charge_without_and_with_the_hole_e": [0.6, -0.1], "species'_gain_of_bader_electrons_with_the_hole": 1.05, "correction_for_the_hole's_images_already_included_eV": 0.0}}, {"line": "O 1s", "atom": "O7", "which_is": "O in Co(CO)3(NO), bonded to C", "atoms_like_it_with_itself": 1, "bond_lengths_ang": {"C": [1.14]}, "height_over_the_clean_face's_outermost_heavy_atom_ang": 5.0, "doubt": "The hole draws much of an electron from the slab, although it lies over 4 Å above the surface. That state may be weak in a spectrum, whose main line would then lie higher.", "binding_energy_eV": {"r²SCAN": 532.43, "RPBE": 532.37, "PBEsol": 532.44}, "shifts": [{"from": "free Co(CO)3(NO)'s O bonded to C", "eV": {"r²SCAN": -2.6, "RPBE": -2.63, "PBEsol": -2.47}, "initial-state_part_in_r²SCAN_eV": -0.23, "final-state_part_in_r²SCAN_eV": -2.37}], "in_r²SCAN": {"bader_charge_without_and_with_the_hole_e": [-1.11, -0.7], "species'_gain_of_bader_electrons_with_the_hole": 0.88, "correction_for_the_hole's_images_already_included_eV": -0.07}}, {"line": "C 1s", "atom": "C8", "which_is": "C in Co(CO)3(NO), bonded to O and Co", "atoms_like_it_with_itself": 1, "bond_lengths_ang": {"O": [1.14], "Co": [1.75]}, "height_over_the_clean_face's_outermost_heavy_atom_ang": 3.8, "binding_energy_eV": {"r²SCAN": 285.87, "RPBE": 285.67, "PBEsol": 285.86}, "shifts": [{"from": "free Co(CO)3(NO)'s C bonded to O and Co", "eV": {"r²SCAN": -2.96, "RPBE": -2.98, "PBEsol": -2.81}, "initial-state_part_in_r²SCAN_eV": -0.3, "final-state_part_in_r²SCAN_eV": -2.66}], "in_r²SCAN": {"bader_charge_without_and_with_the_hole_e": [1.0, 0.38], "species'_gain_of_bader_electrons_with_the_hole": 0.93, "correction_for_the_hole's_images_already_included_eV": -0.01}}, {"line": "Ru 3d5/2", "atom": "Ru9", "which_is": "surface Ru bonded to 9 Ru, and to N, Co and C of the species", "atoms_like_it_with_itself": 1, "bond_lengths_ang": {"Ru": "2.58 to 2.77", "species N": [2.03], "species Co": [2.47], "species C": [2.47]}, "height_over_the_clean_face's_outermost_heavy_atom_ang": 0.0, "binding_energy_eV": {"r²SCAN": 279.86, "RPBE": 279.89, "PBEsol": 279.89}, "shifts": [{"from": "the substrate's own line", "eV": {"r²SCAN": -0.13, "RPBE": -0.11, "PBEsol": -0.1}, "initial-state_part_in_r²SCAN_eV": -0.15, "final-state_part_in_r²SCAN_eV": 0.02}], "in_r²SCAN": {"bader_charge_without_and_with_the_hole_e": [0.18, -0.12], "correction_for_the_hole's_images_already_included_eV": 0.0}}, {"line": "Ru 3d5/2", "atom": "Ru10", "which_is": "surface Ru bonded to 9 Ru, and to O and C of the species", "atoms_like_it_with_itself": 2, "bond_lengths_ang": {"Ru": "2.57 to 2.74", "species O": [2.3], "species C": [2.43]}, "height_over_the_clean_face's_outermost_heavy_atom_ang": 0.0, "binding_energy_eV": {"r²SCAN": 279.8, "RPBE": 279.8, "PBEsol": 279.83}, "shifts": [{"from": "the substrate's own line", "eV": {"r²SCAN": -0.2, "RPBE": -0.19, "PBEsol": -0.17}, "initial-state_part_in_r²SCAN_eV": -0.15, "final-state_part_in_r²SCAN_eV": -0.05}], "in_r²SCAN": {"bader_charge_without_and_with_the_hole_e": [0.14, -0.15], "correction_for_the_hole's_images_already_included_eV": 0.0}}, {"line": "Ru 3d5/2", "atom": "Ru11", "which_is": "surface Ru bonded to 9 Ru, and to C and Co of the species", "atoms_like_it_with_itself": 1, "bond_lengths_ang": {"Ru": "2.59 to 2.77", "species C": [2.04], "species Co": [2.58]}, "height_over_the_clean_face's_outermost_heavy_atom_ang": 0.0, "binding_energy_eV": {"r²SCAN": 279.69, "RPBE": 279.72, "PBEsol": 279.72}, "shifts": [{"from": "the substrate's own line", "eV": {"r²SCAN": -0.3, "RPBE": -0.28, "PBEsol": -0.27}, "initial-state_part_in_r²SCAN_eV": -0.32, "final-state_part_in_r²SCAN_eV": 0.02}], "in_r²SCAN": {"bader_charge_without_and_with_the_hole_e": [0.05, -0.26], "correction_for_the_hole's_images_already_included_eV": 0.0}}, {"line": "Ru 3d5/2", "atom": "Ru12", "which_is": "surface Ru bonded to 9 Ru, and to C of the species", "atoms_like_it_with_itself": 1, "bond_lengths_ang": {"Ru": "2.63 to 2.76", "species C": [2.1]}, "height_over_the_clean_face's_outermost_heavy_atom_ang": 0.1, "binding_energy_eV": {"r²SCAN": 279.72, "RPBE": 279.74, "PBEsol": 279.75}, "shifts": [{"from": "the substrate's own line", "eV": {"r²SCAN": -0.28, "RPBE": -0.26, "PBEsol": -0.24}, "initial-state_part_in_r²SCAN_eV": -0.26, "final-state_part_in_r²SCAN_eV": -0.02}], "in_r²SCAN": {"bader_charge_without_and_with_the_hole_e": [0.11, -0.18], "correction_for_the_hole's_images_already_included_eV": 0.0}}], "agreement_of_the_functionals": {"shifts_whose_sign_they_agree_on": 12, "shifts_whose_sign_they_disagree_on": 0, "their_mean_span": "0.19 eV, or 8% of the shifts' mean size"}, "clean_face's_top_atoms'_binding_energies_in_r²SCAN_eV": ["Ru bonded to 9 Ru, 0.0 Å deep: 279.65", "Ru bonded to 12 Ru, 2.0 Å deep: 280.16"], "structure": {"about": "In Å, with z along the outward normal. The atoms with lines are numbered, and the rest of the species and the slab's nearest atoms follow.", "cell_ang": [[10.788, 0.0, 0.0], [-5.394, 9.343, 0.0], [0.0, 0.0, 22.0]], "atoms": ["Co1 0.00 0.00 0.00", "O2 1.00 2.80 -0.10", "N3 1.05 1.56 -0.55", "C4 -1.77 0.34 -0.37", "O5 -2.71 0.94 0.13", "C6 0.35 -1.81 -0.31", "O7 -0.15 0.06 2.89", "C8 -0.08 0.03 1.75", "Ru9 -0.27 1.31 -2.08", "Ru10 -0.25 -3.39 -2.04", "Ru11 1.14 -1.08 -2.04", "Ru12 -1.61 -1.01 -1.97", "O 0.18 -2.91 0.16", "Ru 2.45 1.26 -1.99", "Ru 1.11 3.69 -2.00", "Ru -2.97 1.34 -2.06", "Ru -0.24 -4.92 -4.11", "Ru -0.24 -0.25 -4.14", "Ru -1.60 2.10 -4.15", "Ru 1.10 -2.59 -4.14", "Ru -1.60 -2.59 -4.13", "Ru 1.11 2.10 -4.15", "Ru -2.93 -0.26 -4.12", "Ru 2.47 -0.24 -4.15", "Ru 2.48 -3.38 -2.10", "Ru -1.58 -5.69 -2.09", "Ru 1.10 -5.70 -2.09", "Ru 3.82 -1.03 -2.08", "Ru -4.31 -1.05 -2.08", "Ru -2.97 -3.35 -2.08", "Ru -1.61 3.69 -2.10"]}, "run_times": ["the ground state of a slab in VASP, in PBEsol and then RPBE and then r²SCAN (73 atoms): 2,105 s on 16 vCPUs (AMD EPYC).", "a core hole of a slab in VASP, in PBEsol and then RPBE and then r²SCAN, 12 runs (73 atoms): 1,269 to 2,383 s each on 16 vCPUs (AMD EPYC, Intel Xeon)."]}